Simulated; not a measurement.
{"formula": "Lu2O3", "space_group": "Ia-3", "property": "the elastic constants, and the bulk, shear and Young's moduli", "method": {"name": "small strains, starting from the crystal as relaxed in BLYP", "program": "our DFT code", "run_in": "BLYP", "as_run": ["Our DFT code strained the relaxed crystal, in BLYP."], "in_general": "The cell is strained slightly along each independent direction, its atoms are relaxed, and the elastic constants are read from the stresses, in the ground state's own method and magnetic order. The moduli are Hill's means for a dense polycrystal at 0 K. They say how a perfect crystal gives at first, and nothing of when it yields or breaks. Our DFT code, VASP or ABINIT gives the forces and stresses, and our own scripts fit the constants to them. Outside our DFT code they also relax the atoms, and they correct VASP's stress for its cutoff."}, "notes": ["Our DFT code strained the relaxed crystal, in BLYP."], "values": {"bulk_modulus_in_GPa": 142, "shear_modulus_in_GPa": 69, "Young's_modulus_in_GPa": 178}, "structure": {"cell": {"a": 10.54}, "sites": [["Lu", "8a", 0, 0, 0], ["Lu", "24d", 0.2824, 0, 0.25], ["O", "48e", 0.0976, 0.1418, 0.6298]], "relaxed_in": "BLYP", "starting_structure": "a published one from the Crystallography Open Database, whose coordinates are uncertain"}, "notes_on_the_results": {"notes": ["Elastic constants in GPa (atoms relaxed under strains of about 1%): C₁₁ = 223, C₁₂ = 101, C₄₄ = 75.6.", "A polycrystal, by Hill's mean: bulk modulus 142 GPa, shear modulus 69.2 GPa, Young's modulus 178 GPa, Poisson's ratio 0.29."]}, "run_times": {"this_calculation": ["Our DFT code, BLYP relaxation in a fixed cell for the elastic constants, 3 runs (40 atoms, 32 k-points, 4 steps): 14 to 52 s each on 16 vCPUs, summing to 1.9 min."]}}